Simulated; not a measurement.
{"title": "HF breaking the Si–Si dimer bond of (*Si)₂(*SiF)SiF, on Si(100)-(2×1), with one F on each dimer atom (doped with P)", "sort": "cleavage of a dimer bond", "process": "chemical etching, by neutral molecules or atoms in a vacuum, with no ions, light or solvent", "equation": "(*Si)₂(*SiF)SiF + HF(g) → (*Si)₂SiF₂ + *SiHF", "notation": "A star marks an atom that is bound to the rest of the solid, a dot a dangling bond, and (g) one molecule or atom in the gas.", "surface": "Si(100)-(2×1), with one F on each dimer atom. P took the place of one Si atom below the surface, two bonds from the reacting atom. The cell is neutral.", "molecules": ["HF, hydrogen fluoride"], "series": [{"series": "A molecule breaks one of a surface atom's bonds (the proton's relay: none; the surface: Si(100)-(2×1), with one F on each dimer atom; the site: 1; the bond: to *SiF (a dimer bond); the atom's end groups: F; the atom's bonds to the solid: 3; the dopant: P)", "what_changes": "the etchant", "here": "HF"}, {"series": "A molecule breaks one of a surface atom's bonds (the etchant: HF; the proton's relay: none; the surface: Si(100)-(2×1), with one F on each dimer atom; the site: 1; the atom's end groups: F; the atom's bonds to the solid: 3; the dopant: P; the kind of bond: one to the solid)", "what_changes": "the bond", "here": "to *SiF (a dimer bond)"}, {"series": "A molecule breaks one of a surface atom's bonds (the etchant: HF; the proton's relay: none; the surface: Si(100)-(2×1), with one F on each dimer atom; the site: 1; the bond: to *SiF (a dimer bond); the atom's end groups: F; the atom's bonds to the solid: 3)", "what_changes": "the dopant", "here": "P"}, {"series": "A molecule breaks one of a surface atom's bonds (the etchant: HX; the proton's relay: none; the surface: Si(100)-(2×1), with one X on each dimer atom; the site: 1; the bond: to *SiX (a dimer bond); the atom's end groups: X; the atom's bonds to the solid: 3; the dopant: P)", "what_changes": "the halogen X", "here": "F"}], "method": {"slab": "The slab was cut from the bulk crystal, with 7 atomic layers and an H-capped back. The lowest 2 layers and their H are held. For this record DFT relaxed all but the 32 held atoms of the slab's 80 (Si₅₅PH₁₆F₈), in a periodic cell of 10.87 by 10.87 Å at 90° (1.18 nm²) that is 25 Å high. The cell's sides and the held atoms' places were set beforehand, with our DFT code, another plane-wave PAW code.", "dft": "Plane-wave PAW DFT in VASP 6.6.1, with a cutoff of 500 eV, a 2×2 mesh of k-points shifted from Γ by 0.5 and 0.5 of a step, Gaussian smearing of 0.01 eV and a dipole correction. Each gas is one molecule in a box, at the same cutoff. The PAW datasets are VASP's F_GW_new, H_GW, P_h and Si, whose projectors are applied in real space on slabs. Structures were converged on r²SCAN+rVV10's own forces, to 0.03 eV/Å unless a doubt says otherwise, by our optimiser, in which a learned potential only chooses the next point. Each energy is then a single point from a fresh start, with its total moment held at a whole number. Where a closed shell on a slab had orbitals that polarise easily, or a narrow gap, a start with opposed moments was tried too, and a triplet if that won, if the gap was narrow or, in r²SCAN+rVV10, if one atom had filled and empty levels close together. A molecule with a small gap was tried at other total moments. Other methods began from r²SCAN+rVV10's moments, and on a slab kept an open shell's total. The lowest state is given, and that search can miss a lower one. The values in HSE06-D3(BJ), rev-vdW-DF2 and RPBE are such single points on r²SCAN+rVV10's structures, and not those methods' own minima or saddles. RPBE has no dispersion term, so can put a state that dispersion binds, as it does a large adsorbed molecule, far too high. Short launches in RPBE start each run, seed its spins, and print the charges of r²SCAN+rVV10's orbitals, which they then hold still. Their energies and forces, of which VASP can warn, aren't used. HSE06's exact exchange is on VASP's coarser grid (PRECFOCK = Fast), which by an estimate puts about 1% of such cases off by 0.02 to 0.05 eV, or over 10% of a small value.", "search": "Paths were searched with the potential PET-MAD (PET-MAD-S 1.6, learned from r²SCAN without spin), with D3(BJ) added. From 1 choice of reacting atoms it relaxed 100 poses with the bonds half made, tried to climb from 6 of them to saddles, and drove the bonds from 10 other starts, and found 6 paths, repeats included. 2 of the lowest paths were then tried in DFT. The record gives one that runs downhill from the gas if there is one, and otherwise the lowest, preferring those without side reactions. Each saddle has a negative curvature in DFT, and was followed down on both sides. A lower path, or another reaction altogether, may exist. Any barrier between the gas and the path's start wasn't searched for in DFT. Beside those counts, a second search from 24 new starts, with another learned potential, offered DFT one further path. The path that is given came from it. The lowest product was also sought by a second search, from new starts.", "zero_point_terms": "They are harmonic, from the vibrations of 10 atoms at and around the reacting bonds, with all the others held. DFT's are from central differences of 0.03 Å, which soften the turning of an X–H, so that a free H₂'s or HF's reads up to about 200i cm⁻¹. "}, "known_errors": ["Where 17 saddles from the same search were set against experiments, mostly for small molecules on silicon and metals, r²SCAN+rVV10's energy from the gas was off by 0.38 eV on average (70% of their mean size), and too low in 16. Against seven measured activation energies of eliminations from silanes, halodisilanes and germanes in the gas, r²SCAN+rVV10 with zero-point terms was off by 0.18 eV on average (8%), and missed our mark on the changes between like reactions (0.28 eV off, or about 100% of their mean size). On those molecules ωB97M-V (7%) and CCSD(T) (5%) met our marks. The highest step of one atom's removal didn't predict the measured activation energies of eight whole etches of Si and SiO₂, and missed our mark. Three of those, all by halogens or their atoms, had a stage for which no path to a stable product was found, and the other five were off by 0.8 eV on average (about 80%). These checks, and any counts of repeated searches, are from calculations in our DFT code, another code. The quickest 26 of 28 steps that were searched afresh in both codes had the same sort of outcome, though in one a search found only a part of the path. Their r²SCAN+rVV10 barriers and other energies differed by a mean 0.018 eV (under 2%), and by at most 0.05 eV but for two reaction energies (0.13 and 0.28 eV), whose searches probably found different products. The other 2 weren't compared.", "In a random 44 steps with a whole barrier, a harder search from another seed moved that by a mean 0.04 eV (3%), and lowered no highest saddle by over 0.05 eV, but in two it found only a barrier 0.3 or 0.5 eV (5 or 48%) higher. Of eight with a partial or stray path, it lowered one by 1.05 eV (75% of those barriers' mean). Of 11 with no barrier, it gave a saddle in one. ", "Energies are electronic ones, extrapolated to no smearing, with no zero-point, thermal or entropy terms and no spin–orbit coupling. They hold for this slab and coverage, and the slab's size wasn't varied for this case.", "One dopant atom in so small a slab is very heavy doping (about 2% of its Si atoms), with no depletion layer. Where its carrier leaves the band for the reacting site, the k-mesh is coarse: in our DFT code a finer one lowered two such barriers on B-doped Si by 0.09 eV (6%). "], "doubts": ["Some of these results are doubtful; see the notes after them."], "reacting_bonds": {"mechanism_searched": "The reacting Si atom gains F, and the Si atom from which it parts gains H.", "site_and_mechanism": "directly", "bonds_to_form": ["Si49–F81", "Si52–H82"], "bonds_to_break": ["F81–H82", "Si49–Si52"]}, "outcome": "One saddle was found on the path.", "values": [{"quantity": "barrier", "definition": "The energy of the saddle less that of the adsorbed complex. The path itself starts 0.08 eV above the latter, and no barrier between those two was calculated.", "eV": {"r²SCAN+rVV10": 1.55, "HSE06-D3(BJ)": 1.64, "rev-vdW-DF2": 1.44, "RPBE": 1.49}, "agreement": "The slab's 3 methods with dispersion span 0.20 eV, or 13% of r²SCAN+rVV10's value.", "zero_point_term_to_add_eV": {"r²SCAN+rVV10": -0.08}}, {"quantity": "saddle's energy from the gas", "definition": "The energy of the saddle less that of the reactants apart. It's negative where the saddle lies below the gas's level.", "eV": {"r²SCAN+rVV10": 1.14, "HSE06-D3(BJ)": 1.33, "rev-vdW-DF2": 1.09, "RPBE": 1.48}, "agreement": "The slab's 3 methods with dispersion agree on the sign, and span 0.24 eV, or 21% of r²SCAN+rVV10's value. RPBE, without dispersion, has the same sign as r²SCAN+rVV10.", "zero_point_term_to_add_eV": {"r²SCAN+rVV10": -0.02}}, {"quantity": "reverse barrier", "definition": "The energy of the saddle less that of the path's end.", "eV": {"r²SCAN+rVV10": 2.69, "HSE06-D3(BJ)": 2.59, "rev-vdW-DF2": 2.43, "RPBE": 2.28}, "agreement": "The slab's 3 methods with dispersion span 0.26 eV, or 10% of r²SCAN+rVV10's value.", "zero_point_term_to_add_eV": {"r²SCAN+rVV10": -0.07}}, {"quantity": "adsorption energy", "definition": "The energy of the adsorbed complex less that of the reactants apart. It's negative where the gas binds, before it reacts. Only places near the reacting sites were searched.", "eV": {"r²SCAN+rVV10": -0.42, "HSE06-D3(BJ)": -0.31, "rev-vdW-DF2": -0.35, "RPBE": -0.01}, "agreement": "The slab's 3 methods with dispersion agree on the sign, and span 0.11 eV, or 26% of r²SCAN+rVV10's value.", "zero_point_term_to_add_eV": {"r²SCAN+rVV10": 0.05}}, {"quantity": "reaction energy", "definition": "The energy of the path's end less that of the reactants apart. It's negative where the step releases energy. The product is the minimum in which this path ends, and may not be the lowest.", "eV": {"r²SCAN+rVV10": -1.56, "HSE06-D3(BJ)": -1.26, "rev-vdW-DF2": -1.34, "RPBE": -0.79}, "agreement": "The slab's 3 methods with dispersion agree on the sign, and span 0.30 eV, or 19% of r²SCAN+rVV10's value. RPBE, without dispersion, has the same sign as r²SCAN+rVV10.", "zero_point_term_to_add_eV": {"r²SCAN+rVV10": 0.04}}], "rate_constants": {"about": "log₁₀ of rates in s⁻¹ over one saddle at one site, by harmonic transition-state theory. Each takes its method's energies, and r²SCAN+rVV10's quantum vibrations of the atoms that the zero-point terms cover, with those under 50 cm⁻¹ raised to that. The spread is that of the methods with dispersion. It isn't the whole error, since tunnelling, other paths, anharmonic motion and the other atoms' entropy are left out. None is given where a barrier is too low for the theory, or from a molecule that the method binds by under 3kT. They haven't been checked against measurements, and aren't rates of growth or etching.", "tables": [{"of": "From the gas over the saddle. It's for a free site and an ideal gas at 1 Torr, and holds while adsorbed molecules mostly desorb again. None is given where they would mostly fill the site.", "rates": [{"celsius": 25, "log10_per_second": {"r²SCAN+rVV10": -15.4, "HSE06-D3(BJ)": -18.7, "rev-vdW-DF2": -14.7, "RPBE": -21.3}, "spread_in_decades": 4.0}, {"celsius": 250, "log10_per_second": {"r²SCAN+rVV10": -7.4, "HSE06-D3(BJ)": -9.3, "rev-vdW-DF2": -7.0, "RPBE": -10.7}, "spread_in_decades": 2.3}, {"celsius": 600, "log10_per_second": {"r²SCAN+rVV10": -3.0, "HSE06-D3(BJ)": -4.1, "rev-vdW-DF2": -2.8, "RPBE": -5.0}, "spread_in_decades": 1.3}]}, {"of": "From the adsorbed complex over the saddle. The molecule can desorb instead, so this doesn't rank gases by how readily they react.", "rates": [{"celsius": 25, "log10_per_second": {"r²SCAN+rVV10": -12.6, "HSE06-D3(BJ)": -14.1, "rev-vdW-DF2": -10.7, "RPBE": null}, "spread_in_decades": 3.4}, {"celsius": 250, "log10_per_second": {"r²SCAN+rVV10": -1.8, "HSE06-D3(BJ)": -2.7, "rev-vdW-DF2": -0.8, "RPBE": null}, "spread_in_decades": 1.9}, {"celsius": 600, "log10_per_second": {"r²SCAN+rVV10": 3.8, "HSE06-D3(BJ)": 3.3, "rev-vdW-DF2": 4.5, "RPBE": null}, "spread_in_decades": 1.2}]}, {"of": "Backwards from the path's end over the saddle.", "rates": [{"celsius": 25, "log10_per_second": {"r²SCAN+rVV10": -31.5, "HSE06-D3(BJ)": -29.7, "rev-vdW-DF2": -27.1, "RPBE": -24.5}, "spread_in_decades": 4.4}, {"celsius": 250, "log10_per_second": {"r²SCAN+rVV10": -12.2, "HSE06-D3(BJ)": -11.2, "rev-vdW-DF2": -9.6, "RPBE": -8.2}, "spread_in_decades": 2.6}, {"celsius": 600, "log10_per_second": {"r²SCAN+rVV10": -1.8, "HSE06-D3(BJ)": -1.2, "rev-vdW-DF2": -0.3, "RPBE": 0.6}, "spread_in_decades": 1.5}]}]}, "notes": ["A separate search over sites and conformers found no product of this equation alone that lies more than 0.05 eV below this path's.", "HSE06-D3(BJ)'s values, and any that build on them, are less sure for the surface before the step, the saddle, the path's end and the adsorbed complex, where r²SCAN+rVV10's gap is under 0.3 eV, since exact exchange on so few k-points can open a false gap."], "states": {"about": "All of these are r²SCAN+rVV10's, unless a key names another method. An atom's number is its place in the cell, and a bonded neighbour is any atom within about 1.3 times the sum of the covalent radii, which at a saddle can be a mere contact. Energies count from the surface before the step, with any arriving gas far away. An imaginary wavenumber is from DFT's curvature along a direction that the optimiser's model gave, so its size is roughly a lower limit. Stiff vibrations are the harmonic ones above 1300 cm⁻¹, of the atoms around the reacting bonds alone. An atom's moment is that within its Voronoi cell. A slab's gap and edges are those of the whole thin slab at its k-points, surface states and underside included, so they aren't the material's own. Those points omit Γ, so they can overstate even the slab's gap, and serve only to compare states. Where a molecule has no bound empty level, its LUMO is a state of its box. The dipole is the whole cell's, and is positive where its positive end is on top. Bader's charges are left out where their basins were doubtful, and on a slab with covalent bonds between like atoms, where their signs can mislead. Hirshfeld's are on another scale, and are usually several times smaller. ", "in_order": [{"state": "the surface before the step", "is": "a minimum", "lengths_Å": {"Si49–Si52": 2.4}, "bonded_neighbours_Å": {"Si49": "F73 1.60, Si48 2.33, Si41 2.36, Si52 2.40", "Si52": "F76 1.60, Si43 2.33, Si44 2.36, Si49 2.40"}, "hirshfeld_charges_e": {"Si49": 0.18, "Si52": 0.18}, "moments_muB": {"cell": 1.0}, "gap_eV": {"r²SCAN+rVV10": 0.0, "HSE06-D3(BJ)": 0.0}, "dipole_e_Å": -1.02}, {"state": "the arriving gas", "is": "a molecule of HF", "lengths_Å": {"F81–H82": 0.92}, "stiff_vibrations_per_cm": [4055], "bonded_neighbours_Å": {"F81": "H82 0.92", "H82": "F81 0.92"}, "hirshfeld_charges_e": {"F81": -0.22, "H82": 0.22}, "homo_lumo_gap_eV": {"r²SCAN+rVV10": 9.72, "HSE06-D3(BJ)": 10.73}}, {"state": "the adsorbed complex", "is": "a minimum off the path, the lowest that was found with the gas whole, which may lie at another site", "energy_eV": -0.42, "lengths_Å": {"F81–H82": 0.93, "H82–F73": 1.92, "F81–Si48": 3.03}, "stiff_vibrations_per_cm": [3837], "bonded_neighbours_Å": {"Si48": "Si49 2.33, Si56 2.35, Si36 2.35, Si33 2.36", "F73": "Si49 1.63", "F81": "H82 0.93", "H82": "F81 0.93"}, "hirshfeld_charges_e": {"Si48": -0.02, "F73": -0.17, "F81": -0.16, "H82": 0.18}, "moments_muB": {"cell": 1.0}, "gap_eV": {"r²SCAN+rVV10": 0.0, "HSE06-D3(BJ)": 0.0}, "dipole_e_Å": -0.88}, {"state": "the path's start", "is": "a minimum", "energy_eV": -0.34, "lengths_Å": {"Si49–F81": 3.13, "Si52–H82": 2.87, "F81–H82": 0.93, "Si49–Si52": 2.4}}, {"state": "the saddle", "is": "a saddle", "energy_eV": 1.14, "lengths_Å": {"Si49–F81": 1.94, "Si52–H82": 2.08, "F81–H82": 1.01, "Si49–Si52": 2.91}, "angles_deg": {"H82–F81–Si49": 83, "Si52–Si49–F81": 74, "F81–H82–Si52": 156, "Si49–Si52–H82": 46}, "imaginary_wavenumber_per_cm": 398, "stiff_vibrations_per_cm": [2420], "bonded_neighbours_Å": {"Si49": "F73 1.63, F81 1.94, Si48 2.32, Si41 2.34, Si52 2.91", "Si52": "F76 1.63, Si43 2.34, Si44 2.36, Si49 2.91", "F81": "H82 1.01, Si49 1.94", "H82": "F81 1.01"}, "hirshfeld_charges_e": {"Si49": 0.24, "Si52": 0.13, "F81": -0.05, "H82": 0.12}, "moments_muB": {"cell": 1.0}, "gap_eV": {"r²SCAN+rVV10": 0.0, "HSE06-D3(BJ)": 0.0}, "dipole_e_Å": -0.85}, {"state": "the path's end", "is": "a minimum", "energy_eV": -1.56, "lengths_Å": {"Si49–F81": 1.59, "Si52–H82": 1.47, "F81–H82": 2.34, "Si49–Si52": 4.05}, "stiff_vibrations_per_cm": [2271], "bonded_neighbours_Å": {"Si49": "F81 1.59, F73 1.60, Si48 2.32, Si41 2.35", "Si52": "H82 1.47, F76 1.62, Si43 2.34, Si44 2.36", "F81": "Si49 1.59", "H82": "Si52 1.47"}, "hirshfeld_charges_e": {"Si49": 0.33, "Si52": 0.25, "F81": -0.16, "H82": -0.06}, "moments_muB": {"cell": 1.0}, "gap_eV": {"r²SCAN+rVV10": 0.0, "HSE06-D3(BJ)": 0.0}, "dipole_e_Å": -0.91}]}, "structures": {"about": "Positions in Å of the reacting groups and the atoms that hold them, with the vacuum along +z. The minima and saddles are r²SCAN+rVV10's. The slab is periodic in its plane, so two bonded atoms may be printed a cell apart.", "the path's start": "Si41 4.17 6.72 13.59; Si43 4.01 1.40 13.72; Si44 6.72 4.16 13.60; Si48 1.40 4.01 13.74; Si49 3.24 4.95 14.84; Si52 4.92 3.25 14.81; F73 2.94 5.52 16.31; F76 5.42 2.91 16.32; F81 2.84 2.75 17.03; H82 3.71 2.62 17.34", "the saddle": "Si41 4.21 6.74 13.59; Si43 4.03 1.42 13.72; Si44 6.69 4.16 13.62; Si48 1.38 3.98 13.69; Si49 2.89 5.30 14.87; Si52 4.94 3.23 14.90; F73 1.91 6.46 15.47; F76 5.66 2.71 16.26; F81 3.20 4.90 16.75; H82 3.85 4.22 16.37", "the path's end": "Si41 4.18 6.77 13.58; Si43 4.02 1.39 13.71; Si44 6.75 4.16 13.61; Si48 1.36 4.01 13.68; Si49 2.68 5.50 14.87; Si52 5.55 2.64 14.97; F73 1.73 6.62 15.50; F76 6.73 1.59 15.33; F81 3.41 4.81 16.11; H82 5.08 3.18 16.26"}, "notes_on_the_results": {"doubts": ["In the surface before the step, the path's start, the saddle, the path's end and the adsorbed complex the slab has no gap over its k-points, as where a carrier spreads through it, so its total moment is only the one that was imposed. "]}, "run_times": ["r²SCAN+rVV10 relaxation in VASP, with the learned potential PET-MAD choosing the steps (80 atoms): 922 s on 16 vCPUs (AMD EPYC).", "r²SCAN+rVV10 single point in VASP, after a rough start in RPBE, 10 runs (80 to 82 atoms): 347 to 577 s each on 32 vCPUs (AMD EPYC, Intel Xeon).", "search for the step's paths with the learned potential PET-MAD and D3(BJ) (82 atoms): 2,096 s on 16 vCPUs (AMD EPYC).", "starts for a second search with the learned potential PET-MAD and D3(BJ) (82 atoms): 284 s on 8 vCPUs (AMD EPYC).", "searches for saddles and their ends with a learned potential, and not DFT (82 atoms): 92 s on one shared H100.", "single points on a second search's paths with the learned potential PET-MAD and D3(BJ) (82 atoms): 34 s on 4 vCPUs (AMD EPYC).", "r²SCAN+rVV10 relaxation in VASP, with the learned potential PET-MAD choosing the steps, 6 runs (80 to 82 atoms): 430 to 1,321 s each on 32 vCPUs (AMD EPYC, Intel Xeon).", "r²SCAN+rVV10 relaxation of a molecule in VASP, with the learned potential PET-MAD choosing the steps (2 atoms): 112 s on 8 vCPUs (AMD EPYC).", "r²SCAN+rVV10 single point of a molecule in VASP, after a rough start in RPBE (2 atoms): 94 s on 8 vCPUs (AMD EPYC).", "r²SCAN+rVV10 search for saddles and their ends in VASP, with the learned potential PET-MAD choosing the steps (82 atoms): 6,091 s on 32 vCPUs (AMD EPYC).", "search for the lowest product with the learned potential PET-MAD and D3(BJ) (82 atoms): 175 s on 16 vCPUs (Intel Xeon).", "first guesses at the step's saddles with the learned potential PET-MAD and D3(BJ) (82 atoms): 210 s on 16 vCPUs (Intel Xeon).", "relaxations with a learned potential, and not DFT (82 atoms): 39 s on one shared H100.", "checks of the proposed structures with the learned potential PET-MAD and D3(BJ) (82 atoms): 19 s on 8 vCPUs (AMD EPYC).", "rev-vdW-DF2 single point of a molecule in VASP, after a rough start in RPBE (2 atoms): 34 s on 8 vCPUs (AMD EPYC).", "RPBE single point of a molecule in VASP, after a rough start in RPBE (2 atoms): 20 s on 8 vCPUs (AMD EPYC).", "HSE06-D3(BJ) single point of a molecule in VASP, after a rough start in RPBE (2 atoms): 30 s on 8 vCPUs (AMD EPYC).", "rev-vdW-DF2 single point in VASP, after a rough start in RPBE, 4 runs (80 to 82 atoms): 200 to 475 s each on 32 vCPUs (AMD EPYC).", "RPBE single point in VASP, after a rough start in RPBE, 4 runs (80 to 82 atoms): 166 to 261 s each on 32 vCPUs (AMD EPYC, Intel Xeon).", "HSE06-D3(BJ) single point in VASP, after a rough start in RPBE, 4 runs (80 to 82 atoms): 1,095 to 1,483 s each on 32 vCPUs (AMD EPYC).", "r²SCAN+rVV10 force constants by finite differences in VASP, 4 runs (80 to 82 atoms): 7,103 to 9,402 s each on 32 vCPUs (AMD EPYC, Intel Xeon).", "r²SCAN+rVV10 force constants by finite differences in VASP (2 atoms): 263 s on 8 vCPUs (AMD EPYC)."]}